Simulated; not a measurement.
{"formula": "Rb2OsCl6", "space_group": "I4/mmm", "property": "effective masses", "method": {"name": "r²SCAN+rVV10 without spin–orbit coupling or phonons, as the bare bands' conductivity masses, averaged over each edge's carriers at 300 K", "program": "The DFT code and BoltzTraP2 26.3.1"}, "notes": ["A carrier's mass is the harmonic mean over directions.", "The distance to the next band is the least at one k-point, among the states within 0.1 eV of the edge.", "The moments are held in their order, which a real crystal may have lost at 300 K. Another order, even of nearly the same energy, can halve or double a heavy mass.", "Values are capped at 50 mₑ. A heavier mass is only rough, and the interpolation's noise can make it far too light.", "The remaining notes are on the crystal's structure and ground state.", "The ground state's two gaps alone don't show whether spin–orbit coupling has inverted the bands.", "Without a U, the gap in r²SCAN+rVV10 of a compound with moments on an open d shell can be several times too narrow.", "With spin–orbit coupling a gap in r²SCAN+rVV10 is usually too narrow, unless the bands are inverted, so it needn't be nearer the real one than the gap without.", "The magnetic orders were compared without spin–orbit coupling, which is strong on Os, and can change which is lowest.", "r²SCAN+rVV10 can choose the wrong magnetic order, or give one to a crystal that really has none."], "caution": "Some of these results are doubtful; see the notes after them.", "structure": {"cell": {"a": 7.098, "c": 9.418}, "sites": [["Rb", "4d", 0, 0.5, 0.25], ["Os", "2a", 0, 0, 0], ["Cl", "4e", 0, 0, 0.2451], ["Cl", "8h", 0.2349, 0.2349, 0]], "relaxed_in": "r²SCAN+rVV10", "starting_structure": "a calculated one, made by putting other elements into a structure from the Materials Project or the Crystallography Open Database and relaxing it with the learned potential PET-OMat"}, "values": {"electron_mass_mₑ": 16, "electron_masses_by_direction_mₑ": {"in the ab plane": 19, "along c": 12}, "electron_density_of_states_mass_mₑ": 12, "effective_density_of_conduction_states_at_300_K_per_cm3": 1.1e+21, "distance_to_the_next_conduction_band_of_its_spin_eV": 0.0, "hole_mass_mₑ": 2.5, "hole_masses_by_direction_mₑ": {"in the ab plane": 1.7, "along c": "over 50"}, "hole_density_of_states_mass_mₑ": 3.7, "effective_density_of_valence_states_at_300_K_per_cm3": 1.8e+20, "distance_to_the_next_valence_band_of_its_spin_eV": 0.47}, "ground_state": {"method": "r²SCAN+rVV10", "program": "dft", "energy_above_hull_meV_per_atom": 0, "magnetic_order": "antiferromagnetic"}, "notes_on_the_results": {"notes": ["Spin–orbit coupling, which is left out, takes much of r²SCAN+rVV10's gap, so the real masses may be far from these, and even several times lighter.", "Holes: 1.68 mₑ in the ab plane and 18000 along c, with a harmonic mean of 2.52. Their density-of-states mass, with all bands and valleys, is 3.70 mₑ. At the edge's own wavevector, the next band of its spin lies 0.47 eV lower. Among the states within 0.1 eV of the edge, that vertical distance is no smaller.", "The gap of these bands, 0.34 eV, is well under HSE06's, 1.52, so their edges may be other states than the real ones, or have other shapes.", "The magnetic cell is twice as large as the crystal's primitive cell. That folds the bands, so the next band can be the same one, brought from another wavevector.", "The remaining notes are on the crystal's structure and ground state.", "The crystal's relaxation began in space group Fm-3m with 9 atoms in the primitive cell, and didn't keep that symmetry.", "By the formula's charges, its Os has four 5d electrons, and in an octahedron spin–orbit coupling usually leaves such an ion with no moment (J = 0). So the real crystal may well have no moments on Os, and no order of them. In our tests K₂OsBr₆ and Ba₂YIrO₆ kept their moments even with the coupling, though both are really non-magnetic (Warzanowski et al., doi:10.1103/PhysRevB.108.125120, 2023; and Hammerath et al., arXiv:1707.06027, 2017)."], "on_the_method": {"known_error": "We have no test on magnets or on bands as narrow as its electrons', whose masses depend strongly on the functional, and whose real carriers often hop as small polarons."}}, "run_times": {"this_property": ["r²SCAN+rVV10 single point with band energies, 5 runs (18 atoms, 96 k-points, spin-polarised): from 19 s (bands at 18 k-points) to 80 s (bands at 320 k-points) on 16 vCPUs (Intel Xeon), summing to 3.6 min.", "BoltzTraP2, band interpolation and Boltzmann transport (18 atoms, 8 bands, 138 irreducible k-points): 3 s on 4 vCPUs (Intel Xeon).", "Together these used 58 vCPU-minutes."]}}